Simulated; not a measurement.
{"formula": "InAs", "space_group": "P6_3mc", "property": "electronic permittivity and Born charges", "method": {"name": "HSE06 perturbation theory, with the ions held, on the structure from r²SCAN+rVV10", "program": "dft", "known_error": "In our tests of HSE06 on 19 crystals without moments, the electronic permittivity was typically 2% from the measured one, and at worst 35% too low."}, "notes": ["The indices and the reflectance, at normal incidence, hold well below the gap and above the vibrations, and the polarisability is by Clausius and Mossotti's relation. A single permittivity is a mean over directions, and the single index and the reflectance follow from the mean electronic permittivity. The principal indices are listed lowest first, and the birefringence is their spread.", "Tensors have x along a and y in the plane of a and b, and a Born tensor is that of the atom at its site's listed position, with a row for each direction of the field.", "The structure's stability wasn't tested in HSE06."], "caution": "Some of these results are doubtful; see the notes after them.", "structure": {"cell": {"a": 4.291, "c": 7.054}, "sites": [["In", "2b", "1/3", "2/3", 0], ["As", "2b", "1/3", "2/3", 0.3742]], "relaxed_in": "r²SCAN+rVV10", "starting_structure": "a calculated one from the Open Quantum Materials Database"}, "values": {"electronic_permittivity": 11.3, "refractive_index": 3.36, "principal_refractive_indices": [3.339, 3.339, 3.388], "birefringence": 0.049, "reflectance_below_the_gap": 0.292, "electronic_polarisability_Å3_per_formula_unit": 10.4, "electronic_permittivity_tensor": [[11.2, 0, 0], [0, 11.2, 0], [0, 0, 11.5]], "born_charges_e": [{"site": "In", "mean": 2.5, "tensor": [[2.41, 0, 0], [0, 2.41, 0], [0, 0, 2.66]]}, {"site": "As", "mean": -2.5, "tensor": [[-2.41, 0, 0], [0, -2.41, 0], [0, 0, -2.66]]}]}, "measured": ["Measured on InAs (cubic, F-43m): electronic permittivity 12.3.", "Measured on InAs (phase not stated): electronic permittivity 12.3 (optical dielectric constant).", "Measured on InAs (cubic, F-43m): electronic permittivity 11.8.", "Measured on InAs (F-43m): refractive index 3.5 (at 4000 nm).", "Measured on InAs (F-43m): refractive index 3.51 (300 K)."], "ground_state": {"method": "r²SCAN+rVV10", "program": "dft", "energy_above_hull_meV_per_atom": 7, "magnetic_order": "none"}, "notes_on_the_results": {"notes": ["Where the gap without exact exchange is narrow or closed, as it is here, HSE06's electronic permittivity can be far off.", "The remaining notes are on the crystal's structure and ground state.", "The crystal lies 7 meV per atom above another structure of this formula, a measured one (COD 1537448) in space group F-43m.", "In r²SCAN+rVV10, a gap as narrow as this crystal's is often half the real one, or less."]}, "run_times": {"this_property": ["HSE06 single point (4 atoms, 75 k-points): 16 s on 16 vCPUs (AMD EPYC).", "HSE06 DFPT permittivity and Born charges with their ground state (4 atoms, 75 k-points, 1,568-point k-mesh for the field's response in a reduced basis, 18-point k-mesh for the exact exchange in that response): 7.8 min on 16 vCPUs (AMD EPYC).", "Together these used 2.2 vCPU-hours."]}}